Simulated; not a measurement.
{"material": "GaN with Sr on 12.5% of the cation sites and Hf on 12.5% of the cation sites, stress-free", "wanted": "its permittivity, stiffness and piezoelectric constants", "series": ["GaN with 6 X on cation sites and 6 Hf on cation sites, in a cell of 48 formula units, stress-free: the element X changes", "GaN with 6 Sr on cation sites and 6 X on cation sites, in a cell of 48 formula units, stress-free: the element X changes", "GaN with n Sr on cation sites and n Hf on cation sites, in a cell of 48 formula units, stress-free: the number n changes"], "method": "Plane-wave PAW DFT in our DFT code, at 0 K, in a neutral periodic cell of 48 formula units, Ga36Sr6Hf6N48, with a smooth cutoff centred at 570 eV (510 in HSE06). Structures were searched with the learned potential PET-MAD, and relaxed on the forces of r²SCAN+rVV10. The cations are in one fixed quasi-random arrangement. The cell's a and c are relaxed, and it keeps its hexagonal shape. Values in r²SCAN, PBEsol, LDA and HSE06 are each relaxed again in that functional, on its own lattice. Gaps are between the last filled and the first empty level on four k-points that include Γ, after a search for lower electronic states. Optical permittivities and Born charges are by perturbation theory, on k-points that our DFT code refines. The ions' harmonic response, the stiffness and the Berry phases are by finite differences on a shifted 2×2×2 k-mesh, and in HSE06 on those four points.", "definitions": "Permittivities are relative and at fixed strain, stiffnesses are at fixed field, and piezoelectric constants are the proper ones. All are those of one domain, with no part from moving walls, hopping defects or a change of phase. Axis 3 is c, from a cation to the anion that it bonds along c, and the tensors are averaged about it. d33f = e33/C33 and e31f = e31 − e33·C13/C33 are a clamped film's, kt² = e33²/(e33² + ε₀·ε33·C33), and the sound speed is the longitudinal one at open circuit. The effective polar frequency is that at which one vibration with all the Born charges' strength would give the ions' part of the permittivity. The shifts are means along axis 3, for a field or a strain along it, and linearity is tested only there. Coordinations are Hoppe's effective ones.", "known_errors": ["Mean errors of r²SCAN+rVV10 against measurements at room temperature, with marks that were set beforehand: undoped wurtzites' stiffness, 5% on 15 values (mark 10%); undoped wurtzites' piezoelectric constants, 17% on 6 values (mark 20%); undoped wurtzites' static permittivity, 8% on 5 values (mark 15%); d33 in wurtzite alloys other than AlScN, 57% on 4 values (mark 30%), which misses; their gain in d33, 37% on 6 changes with doping (mark 50%); wurtzites' optical permittivity, 12% on 11 values (mark 10%) and 37% on 5 changes with doping (mark 50%), which misses.", "For GaN alone, the sizes were off by these amounts: static permittivity +0 to +1% (2 values); stiffness −2 to +5% (5 values); optical permittivity +1% (1 value).", "Most alloys' measured values are films' or resonators', and laboratories differ by up to about half, so that error may not all be the method's. Strained films, GaN's piezoelectric constants and hosts other than AlN, GaN and ZnO weren't checked against measurements.", "Against denser k-meshes, in three alloys, the semilocal permittivities, stiffnesses and e33 moved by 0.2% at most, and the shears' e by under 2%.", "In 8 polar cells VASP, along our DFT code's patterns of shifts, differed on average by 12.6% in the ions' part of ε33, 1.2% in e33 and 0.3% in C33.", "In 12 nitride alloys, the standard deviation between two or three quasi-random arrangements was 0 to 8% in e33, 1 to 12% in d33f and 0 to 5% in ε33."], "phases": {"wurtzite": {"static_permittivity_33": {"r²SCAN+rVV10": 12.87, "r²SCAN": 13.0, "PBEsol": 13.72, "LDA": 13.26, "HSE06": 12.59}, "static_permittivity_11": {"r²SCAN+rVV10": 11.45, "r²SCAN": 11.53, "PBEsol": 12.19, "LDA": 11.82, "HSE06": 11.05}, "optical_permittivity_33": {"r²SCAN+rVV10": 6.03, "r²SCAN": 6.0, "PBEsol": 6.66, "LDA": 6.51, "HSE06": 5.57}, "optical_permittivity_11": {"r²SCAN+rVV10": 5.91, "r²SCAN": 5.88, "PBEsol": 6.51, "LDA": 6.37, "HSE06": 5.46}, "e33_C_per_m2": {"r²SCAN+rVV10": 0.94, "r²SCAN": 0.87, "PBEsol": 0.95, "LDA": 1.01, "HSE06": 0.92}, "e31_C_per_m2": {"r²SCAN+rVV10": -0.44, "r²SCAN": -0.39, "PBEsol": -0.42, "LDA": -0.47, "HSE06": -0.4}, "e15_C_per_m2": {"r²SCAN+rVV10": -0.3, "r²SCAN": -0.27, "PBEsol": -0.29, "LDA": -0.32, "HSE06": -0.27}, "d33_pm_per_V": {"r²SCAN+rVV10": 6.0, "r²SCAN": 5.4, "PBEsol": 6.3, "LDA": 6.5, "HSE06": 5.6}, "d31_pm_per_V": {"r²SCAN+rVV10": -2.9, "r²SCAN": -2.6, "PBEsol": -3.0, "LDA": -3.1, "HSE06": -2.6}, "d15_pm_per_V": {"r²SCAN+rVV10": -4.6, "r²SCAN": -4.1, "PBEsol": -4.6, "LDA": -4.9, "HSE06": -3.8}, "d33f_pm_per_V": {"r²SCAN+rVV10": 3.65, "r²SCAN": 3.42, "PBEsol": 3.87, "LDA": 3.89, "HSE06": 3.58}, "e31f_C_per_m2": {"r²SCAN+rVV10": -0.83, "r²SCAN": -0.74, "PBEsol": -0.81, "LDA": -0.9, "HSE06": -0.76}, "thickness_coupling_kt2_percent": {"r²SCAN+rVV10": 2.9, "r²SCAN": 2.5, "PBEsol": 2.9, "LDA": 3.2, "HSE06": 2.9}, "C33_GPa": {"r²SCAN+rVV10": 259, "r²SCAN": 255, "PBEsol": 244, "LDA": 261, "HSE06": 257}, "C11_GPa": {"r²SCAN+rVV10": 251, "r²SCAN": 249, "PBEsol": 239, "LDA": 254, "HSE06": 256}, "C12_GPa": {"r²SCAN+rVV10": 123, "r²SCAN": 119, "PBEsol": 116, "LDA": 125, "HSE06": 120}, "C13_GPa": {"r²SCAN+rVV10": 105, "r²SCAN": 101, "PBEsol": 100, "LDA": 109, "HSE06": 102}, "C44_GPa": {"r²SCAN+rVV10": 66, "r²SCAN": 67, "PBEsol": 63, "LDA": 65, "HSE06": 70}, "sound_speed_along_c_km_per_s": {"r²SCAN+rVV10": 6.41, "r²SCAN": 6.38, "PBEsol": 6.23, "LDA": 6.36, "HSE06": 6.4}, "gap_eV": {"r²SCAN+rVV10": 1.17, "r²SCAN": 1.17, "PBEsol": 0.81, "LDA": 0.97, "HSE06": 1.97}, "lattice_constants_A": {"r²SCAN+rVV10": [3.329, 5.311], "r²SCAN": [3.338, 5.326], "PBEsol": [3.332, 5.315], "LDA": [3.3, 5.266], "HSE06": [3.339, 5.319]}, "what_explains_them_in_r²SCAN+rVV10": {"c_over_a": 1.595, "mean_u": 0.3824, "least_and_most_buckling_of_a_column_A": [0.24, 0.8], "volume_per_cation_site_A3": 25.49, "density_g_per_cm3": 6.486, "by_element": {"Ga": {"coordination": 3.9, "bond_A": 1.961, "bader_charge_e": 1.63, "born_charge_11_33_e": [2.72, 2.81], "shift_against_N_pm_per_MV_per_cm": 0.31, "shift_against_N_pm_per_percent_of_strain": 0.62}, "Hf": {"coordination": 4.0, "bond_A": 2.056, "bader_charge_e": 2.32, "born_charge_11_33_e": [3.48, 3.88], "shift_against_N_pm_per_MV_per_cm": 0.34, "shift_against_N_pm_per_percent_of_strain": 1.67}, "Sr": {"coordination": 4.1, "bond_A": 2.406, "bader_charge_e": 1.44, "born_charge_11_33_e": [2.3, 2.33], "shift_against_N_pm_per_MV_per_cm": 0.42, "shift_against_N_pm_per_percent_of_strain": 2.57}, "N": {"coordination": 3.5, "bond_A": 1.978, "bader_charge_e": -1.69, "born_charge_11_33_e": [-2.76, -2.88]}}, "largest_shear_stress_that_the_held_shape_leaves_GPa": 1.4, "effective_polar_frequency_11_33_per_cm": [476, 447], "ions'_part_of_the_permittivity_33": {"linear": 6.84, "between fields of ±1 MV/cm": 6.85}, "with_the_ions_clamped": {"e33_C_per_m2": -0.82, "C33_GPa": 373}, "ions'_part_of_e33_C_per_m2": {"linear": 1.77, "between strains of ±0.5%": 1.77}}}}, "changes": {"from": "GaN, stress-free", "the wurtzite phase's static permittivity along c": {"r²SCAN+rVV10": 2.33, "r²SCAN": 2.37, "PBEsol": 2.53, "LDA": 2.56, "HSE06": 2.31, "methods_agree_on_the_sign": "yes"}, "the wurtzite phase's e33, in C/m²": {"r²SCAN+rVV10": 0.15, "r²SCAN": 0.14, "PBEsol": 0.2, "LDA": 0.2, "HSE06": 0.15, "methods_agree_on_the_sign": "yes"}, "the wurtzite phase's d33 with its plane clamped, in pm/V": {"r²SCAN+rVV10": 1.69, "r²SCAN": 1.6, "PBEsol": 1.91, "LDA": 1.91, "HSE06": 1.66, "methods_agree_on_the_sign": "yes"}, "the wurtzite phase's thickness coupling kt², in %": {"r²SCAN+rVV10": 1.3, "r²SCAN": 1.1, "PBEsol": 1.4, "LDA": 1.5, "HSE06": 1.3, "methods_agree_on_the_sign": "yes"}, "the wurtzite phase's C33, in GPa": {"r²SCAN+rVV10": -145, "r²SCAN": -144, "PBEsol": -138, "LDA": -148, "HSE06": -144, "methods_agree_on_the_sign": "yes"}}, "r²SCAN+rVV10_structure_of_the_wurtzite_phase": {"cell_A": [[9.987, 0.0, 0.0], [0.0, 11.532, 0.0], [0.0, 0.0, 10.623]], "fractional_positions": {"Ga": "0.9969 0.9984 0.9965; 0.1575 0.2569 0.0024; 0.9991 0.1623 0.2492; 0.1572 0.4103 0.2513; 0.9958 0.9996 0.5028; 0.1485 0.2609 0.4988; 0.9904 0.1694 0.7460; 0.1521 0.4179 0.7445; 0.9979 0.4982 0.9942; 0.9962 0.6697 0.2594; 0.1583 0.9260 0.2626; 0.9914 0.5022 0.5065; 0.1504 0.7533 0.5024; 0.9891 0.6646 0.7431; 0.1557 0.9085 0.7462; 0.3276 0.1782 0.2595; 0.5064 0.4111 0.2621; 0.5112 0.2521 0.4939; 0.3242 0.4931 0.0191; 0.5091 0.7366 0.0027; 0.5100 0.9265 0.2647; 0.5169 0.7486 0.4984; 0.5100 0.8981 0.7434; 0.8357 0.2506 0.9907; 0.6736 0.1586 0.2593; 0.6769 0.9954 0.5063; 0.8349 0.2448 0.5030; 0.6719 0.1654 0.7367; 0.8385 0.4152 0.7475; 0.6742 0.5007 0.9997; 0.8351 0.7490 0.9921; 0.8374 0.9236 0.2568; 0.6814 0.5022 0.5054; 0.8376 0.7544 0.5044; 0.6831 0.6676 0.7449; 0.8443 0.9140 0.7467", "Hf": "0.1452 0.7467 0.0074; 0.5057 0.2660 0.0154; 0.3312 0.6708 0.2370; 0.3244 0.4917 0.4812; 0.8405 0.4108 0.2472; 0.6759 0.6717 0.2468", "Sr": "0.3365 0.9967 0.0003; 0.3384 0.0094 0.4926; 0.3167 0.1587 0.7419; 0.5041 0.4118 0.7465; 0.3354 0.6805 0.7596; 0.6691 0.0013 0.9809", "N": "0.9994 0.0028 0.1859; 0.1560 0.2515 0.1890; 0.9964 0.1639 0.4347; 0.1384 0.4203 0.4305; 0.0008 0.0069 0.6878; 0.1249 0.2669 0.6771; 0.9984 0.1658 0.9368; 0.1620 0.4212 0.9410; 0.0049 0.5072 0.1844; 0.1529 0.7584 0.2014; 0.9918 0.6619 0.4401; 0.1358 0.9056 0.4367; 0.9938 0.5030 0.6906; 0.1310 0.7549 0.6802; 0.9872 0.6546 0.9329; 0.1409 0.9029 0.9334; 0.3339 0.0063 0.2358; 0.5092 0.2485 0.2106; 0.3267 0.2233 0.4340; 0.5210 0.4227 0.4448; 0.3330 0.9538 0.7126; 0.5188 0.2246 0.6641; 0.3322 0.2056 0.9626; 0.4980 0.4371 0.9772; 0.3316 0.4880 0.2149; 0.5063 0.7589 0.1933; 0.3314 0.6734 0.4358; 0.5353 0.9012 0.4385; 0.3001 0.4886 0.6619; 0.5380 0.7455 0.6720; 0.3262 0.6607 0.0056; 0.5023 0.8721 0.9194; 0.6721 0.0003 0.2079; 0.8336 0.2421 0.1831; 0.6754 0.1625 0.4402; 0.8358 0.4114 0.4391; 0.6779 0.9960 0.6957; 0.8319 0.2522 0.6865; 0.6671 0.2041 0.9189; 0.8365 0.4160 0.9426; 0.6697 0.4978 0.1927; 0.8442 0.7572 0.1855; 0.6818 0.6621 0.4356; 0.8376 0.9156 0.4426; 0.7009 0.5127 0.6827; 0.8371 0.7538 0.6873; 0.6751 0.6590 0.9444; 0.8605 0.8998 0.9276"}}, "run_times": ["one phase's search with PET-MAD, and its r²SCAN+rVV10 relaxations in our DFT code, 2 runs (96 atoms): 243 to 541 s each on 8 vCPUs (Intel Xeon).", "r²SCAN+rVV10 relaxations and responses to fields and strains, for 1 phase, in our DFT code (96 atoms): 5,520 s on 16 vCPUs (AMD EPYC).", "the phases relaxed again in r²SCAN, in our DFT code, with steps from PET-MAD (96 atoms): 52 s on 8 vCPUs (AMD EPYC).", "r²SCAN relaxations and responses to fields and strains, for 1 phase, in our DFT code (96 atoms): 4,008 s on 16 vCPUs (AMD EPYC).", "the phases relaxed again in PBEsol, in our DFT code, with steps from PET-MAD (96 atoms): 93 s on 8 vCPUs (Intel Xeon).", "PBEsol relaxations and responses to fields and strains, for 1 phase, in our DFT code (96 atoms): 6,356 s on 16 vCPUs (Intel Xeon).", "the phases relaxed again in LDA, in our DFT code, with steps from PET-MAD (96 atoms): 129 s on 8 vCPUs (Intel Xeon).", "LDA relaxations and responses to fields and strains, for 1 phase, in our DFT code (96 atoms): 10,732 s on 16 vCPUs (Intel Xeon).", "HSE06 relaxations and responses to fields and strains, for 1 phase, in our DFT code (96 atoms): 15,944 s on 16 vCPUs (Intel Xeon)."]}